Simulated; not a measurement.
{"formula": "TmTiGe", "space_group": "P4/nmm", "property": "plasma frequency and Fermi velocity", "method": {"name": "r²SCAN", "program": "Our DFT code and BoltzTraP2 26.3.1", "known_error": "In our tests on 28 metals, its plasma frequencies missed the measured ones by 13% in the median and were mostly too high, most of all in the magnets Fe and FeSn, at 1.7 and 2.6 times the measured."}, "notes": ["BoltzTraP2 interpolated the bands from 999 irreducible k-points. The sums over the Fermi surface are at 300 K, without spin–orbit coupling. The plasma frequency is Drude's, unscreened. All electrons are taken to have one mean free path λ, which isn't calculated. Correlations that make electrons heavier are left out.", "These are the figures of the magnetic order that is given, and can change much with that order.", "The remaining notes are on the crystal's structure and ground state.", "Tm is calculated as trivalent, with its 4f electrons held in the core, so their moment and levels are left out. Its PAW file is pslibrary's, regenerated with an added f projector that was set by agreement with VASP.", "r²SCAN can give a metal moments that are too large, or that the real one lacks, and can choose the wrong order."], "caution": "The crystal's structure or ground state is in some doubt; see the notes after the results.", "values": {"plasma_frequency_eV": 2.84, "rms_fermi_velocity_1e5_m_per_s": 3.98, "resistivity_times_mean_free_path_1e-16_ohm_m2": 25.5, "lowest_plasma_frequency_eV": 1.59, "highest_plasma_frequency_eV": 3.3, "resistivity_times_mean_free_path_along_best_axis_1e-16_ohm_m2": 19.3, "resistivity_times_mean_free_path_along_worst_axis_1e-16_ohm_m2": 69.5, "spin_polarisation_of_current_percent": -10}, "structure": {"origin_choice": 2, "cell": {"a": 4.004, "c": 7.586}, "sites": [["Tm", "2c", 0.25, 0.25, 0.3469], ["Ti", "2a", 0.75, 0.25, 0], ["Ge", "2c", 0.25, 0.25, 0.7515]], "relaxed_in": "r²SCAN", "starting_structure": "a calculated one from the Materials Project"}, "ground_state": {"method": "r²SCAN", "program": "our DFT code", "energy_above_hull_meV_per_atom": 0, "magnetic_order_without_4f_moments": "ferromagnetic"}, "notes_on_the_results": {"notes": ["The plasma frequency is 3.30 eV in the ab plane and 1.59 along c, with a root mean square of 2.84.", "The resistivity times λ is 19.3 × 10⁻¹⁶ Ω m² in the ab plane and 69.5 along c, with a harmonic mean of 25.5.", "The mean plasma frequency is 1.90 eV for the majority spin and 2.11 eV for the minority spin, which add in squares. In these sums the two spins have 0.13 and 0.26 states per eV and atom, with root-mean-square velocities of 4.62 and 3.62 × 10⁵ m/s. With one relaxation time, the current's spin polarisation is 10%, in favour of the minority spin.", "The remaining notes are on the crystal's structure and ground state.", "Learned potentials relaxed some other structures of this formula and put them higher, and DFT didn't calculate them, so one may still be lower."]}, "run_times": {"this_property": ["Our DFT code, r²SCAN single point with band energies, 7 runs (6 atoms, 1,024 k-points, spin-polarised): from 18 s (bands at 160 k-points) to 31 s (bands at 999 k-points) on 16 vCPUs, summing to 2.9 min.", "BoltzTraP2, band interpolation and Boltzmann transport, 4 runs (6 atoms, 10 bands): from 4 s (72 irreducible k-points) to 10 s (999 irreducible k-points) on 4 vCPUs (Intel Xeon), summing to 24 s.", "Together these used 49 vCPU-minutes."]}}